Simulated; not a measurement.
{"formula": "Rb5O2Cl", "space_group": "I4/mcm", "property": "effective masses", "method": {"name": "r²SCAN+rVV10 without spin–orbit coupling or phonons, as the bare bands' conductivity masses, averaged over each edge's carriers at 300 K", "program": "The DFT code and BoltzTraP2 26.3.1", "known_error": "We have no test on bands as narrow as its holes', whose masses depend strongly on the functional, and whose real carriers often hop as small polarons, while in our tests the electrons' masses of 12 semiconductors were 8% off HSE06's."}, "notes": ["A carrier's mass is the harmonic mean over directions.", "The distance to the next band is the least at one k-point, among the states within 0.1 eV of the edge.", "Values are capped at 50 mₑ. A heavier mass is only rough, and the interpolation's noise can make it far too light.", "The remaining notes are on the crystal's structure and ground state.", "The gap in r²SCAN+rVV10 is typically 20 to 30% too narrow, by our tests."], "structure": {"cell": {"a": 7.873, "c": 13.577}, "sites": [["Rb", "4c", 0, 0, 0], ["Rb", "16l", 0.147, 0.647, 0.1199], ["O", "8h", 0.3374, 0.8374, 0], ["Cl", "4a", 0, 0, 0.25]], "relaxed_in": "r²SCAN+rVV10", "starting_structure": "a calculated one, made by putting other elements into a structure from the Materials Project or the Crystallography Open Database and relaxing it with the learned potential PET-OMat"}, "values": {"electron_mass_mₑ": 0.42, "electron_masses_by_direction_mₑ": {"in the ab plane": 0.44, "along c": 0.39}, "electron_density_of_states_mass_mₑ": 0.41, "effective_density_of_conduction_states_at_300_K_per_cm3": 6.6e+18, "conduction_bottom_at": "Γ", "distance_to_the_next_conduction_band_eV": 1.12, "hole_mass_mₑ": 5.8, "hole_masses_by_direction_mₑ": {"in the ab plane": 4.0, "along c": "over 50"}, "hole_density_of_states_mass_mₑ": 12, "effective_density_of_valence_states_at_300_K_per_cm3": 9.9e+20, "valence_top_at": "Γ", "distance_to_the_next_valence_band_eV": 0.0}, "ground_state": {"method": "r²SCAN+rVV10", "program": "dft", "energy_above_hull_meV_per_atom": 13, "magnetic_order": "none"}, "notes_on_the_results": {"notes": ["Holes, whose edge lies at Γ: 3.95 mₑ in the ab plane and 65 along c, with a harmonic mean of 5.76. Their density-of-states mass, with all bands and valleys, is 11.6 mₑ. Two bands meet at the edge, to within 5 meV."]}, "run_times": {"this_property": ["r²SCAN+rVV10 single point with band energies, 5 runs (16 atoms, 3×3×3 k-mesh): from 7 s (bands at 20 k-points) to 29 s (bands at 320 k-points) on 16 vCPUs, summing to 75 s.", "r²SCAN+rVV10 single point with band energies (16 atoms, 3×3×3 k-mesh, bands at 1 k-point): 9 s on 4 vCPUs (Intel Xeon).", "BoltzTraP2, band interpolation and Boltzmann transport (16 atoms, 11 bands, 208 irreducible k-points): 4 s on 4 vCPUs (AMD EPYC).", "Together these used 21 vCPU-minutes."]}}